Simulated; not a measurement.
{"material": "amorphous SiO₂/largely crystalline HfO₂ with an oxide layer of 50% Ga and 50% Ti", "family": "dipole layers between amorphous silica and largely crystalline hafnia", "design": {"dopant": "Ga", "codopant": "Ti", "share": 50}, "added_cations_1e14_per_cm2": {"Ga": 3.63, "Ti": 3.63}, "method": "Learned potentials made this structure. NEP89 quenched the two films, and PET-MAD relaxed them, and then, with every mass set to 25 u, melted the middle of the stack at 5000 K, held it at 3200 K for 4.5 ps, cooled it to 1400 K in 9 ps and then to 100 K, and relaxed it. r²SCAN at 500 eV (PAW, Γ point, dipole correction) then relaxed it for up to 12 steps, towards 0.12 eV/Å. Atoms tagged 0 stayed where the potentials put them, and those tagged 2 moved as one body. The undoped stacks' and crystalline oxides' values were calculated beforehand in the DFT code, with the same PAW files. A threshold shift is the vacuum step of a blank, which is the same stack with a layer of HfO₂, less this stack's.", "check_against_measurements": "This method missed its check: for six elements, differences between mean shifts were 0.32 V off, where 0.25 was allowed and predicting no change gives 0.44. That supports a large change's direction, and not its size. The other quantities are unchecked. No measured shift was compared for Ga. Measured with Ti alone, in other stacks: about +0.25 V for 1 nm of its oxide (Maeng et al., Applied Physics Letters 96, 082905, 2010).", "limits": "There is no silicon channel, gate metal or fixed charge, and the layer was put at the interface by hand. The potentials have no explicit long-range electrostatics. PET-MAD's energies favour large dipoles more than r²SCAN's do, so it probably exaggerates differences between layers. The slab's free faces can set its gap. The melt's height is fixed by an assumed volume for each oxide, which the added thickness mostly repeats.", "note": "This is one small glass. Its step scatters from glass to glass by 0.6 to 1.2 V, depending on the layer, so only the mean of many is a prediction. A state's shares are as the DFT code divides it among the atoms, and another division would give other shares.", "zero_of_the_shifts": "The blank only adds HfO₂ to HfO₂, which should shift nothing, yet its vacuum step lies 0.26 ± 0.05 V from that of the stack with no layer, for an unknown cause. So the zero of these shifts is unsure by about that much, and those from the blank were mostly more negative than the measured ones.", "threshold_shift_of_all_cells_V": {"mean": 0.102, "standard_error": 0.063, "cells": 127, "mean_from_the_stack_with_no_layer": 0.364}, "r2SCAN": {"vacuum_step_hafnia_less_silica_eV": -1.624, "slab_gap_eV": 3.301, "highest_filled_state_shares": {"Si": 0.0, "O": 0.95, "Hf": 0.04, "Ti": 0.01, "Ga": 0.0}, "lowest_empty_state_shares": {"Si": 0.0, "O": 0.19, "Hf": 0.01, "Ti": 0.79, "Ga": 0.0}, "threshold_shift_V": 0.252, "largest_force_left_eV_per_angstrom": 0.114, "dopants": {"Ga": {"effective_coordination_number": 3.8, "oxygen_bond_angstrom": 1.834, "share_of_its_oxygens_on_Si": 0.62, "share_of_its_oxygens_on_Hf": 0.38}, "Ti": {"effective_coordination_number": 4.03, "oxygen_bond_angstrom": 1.835, "share_of_its_oxygens_on_Si": 0.2, "share_of_its_oxygens_on_Hf": 0.73}}, "Si_O_Si_bridges": 41, "oxygens_on_one_Si": 14, "O_O_bonds": 0}, "structure_from_the_learned_potentials": {"cell_angstrom": [10.5, 10.5, 29.0], "elements": "Si Si Si O Si O Si O O O O Si Si Si Si O O Si O Si Si O O Si O Si O O Si O O Si O Si O Si Si O Si Si Si O O O O O O O O Si O O O O Si O O O O O O O O O O O O O O O O O O Hf Hf O O O O O O O O O Hf O O O O O O O O Hf O O O Hf O Hf O O Hf O Hf Hf Hf O O O Hf O O Hf Hf O O Hf O O Hf Hf O O O Hf Hf O O Hf Hf O Hf O O O O Hf Hf O O Hf O O Ti Ti O Ti O O O O Ga O Ga Ga O O O O O Ti O O Ga O", "tags": "1011110001110111010111011010011010000100011100000101010010010000010101112111121121112221222121112212112211222222221122221121211112112121121212211111111111111111111111", "positions_angstrom": [[2.938, 7.03, 11.456], [4.583, 10.281, 6.323], [5.636, 6.064, 11.196], [0.53, 2.651, 10.664], [0.955, 9.214, 11.639], [8.527, 3.751, 10.241], [7.96, 3.932, 8.709], [3.571, 0.845, 5.565], [2.392, 4.998, 7.827], [0.823, 4.146, 13.396], [5.921, 6.956, 9.868], [7.372, 9.445, 13.507], [2.43, 1.911, 6.082], [1.666, 1.511, 11.113], [4.746, 3.141, 10.662], [2.888, 1.037, 10.116], [4.439, 0.126, 7.926], [0.657, 5.801, 13.272], [9.932, 1.533, 7.581], [8.329, 6.74, 12.058], [9.415, 2.495, 10.796], [4.414, 6.727, 12.068], [4.771, 2.489, 9.104], [5.809, 8.507, 18.727], [5.28, 4.651, 10.555], [3.667, 1.329, 8.728], [3.085, 6.557, 9.925], [2.744, 3.464, 5.654], [8.448, 7.494, 6.88], [0.527, 9.222, 13.195], [1.869, 1.661, 12.735], [3.612, 7.319, 6.61], [1.779, 6.138, 12.167], [7.721, 10.218, 6.142], [0.664, 5.128, 5.961], [2.115, 6.365, 8.659], [6.062, 6.389, 8.349], [8.948, 2.421, 12.388], [2.249, 4.91, 6.202], [8.604, 1.15, 8.435], [9.87, 1.815, 5.978], [3.248, 3.342, 11.328], [0.016, 8.36, 10.647], [8.702, 6.676, 10.471], [9.361, 3.34, 5.64], [0.924, 1.578, 5.513], [7.606, 2.42, 8.25], [9.434, 7.773, 8.158], [8.337, 8.736, 5.84], [9.933, 7.283, 9.609], [4.711, 6.505, 7.488], [5.73, 2.372, 11.654], [7.852, 10.403, 7.754], [0.78, 0.165, 11.029], [9.651, 4.77, 6.384], [9.295, 4.494, 7.956], [0.627, 6.256, 9.27], [6.132, 10.405, 5.796], [3.072, 6.178, 5.554], [2.069, 1.715, 19.603], [4.128, 8.732, 6.024], [7.008, 7.414, 7.574], [8.808, 6.131, 6.05], [6.715, 4.896, 8.338], [2.352, 7.602, 7.62], [1.984, 8.557, 19.601], [8.712, 0.802, 5.398], [2.47, 8.574, 11.586], [2.51, 1.845, 7.709], [8.937, 1.134, 10.018], [7.934, 8.184, 12.662], [9.616, 6.099, 12.856], [8.676, 1.617, 23.528], [2.947, 6.687, 19.364], [8.578, 0.022, 19.558], [8.696, 5.472, 17.627], [7.046, 3.09, 17.586], [8.646, 3.367, 21.574], [9.602, 2.801, 17.607], [1.734, 10.378, 17.915], [0.992, 8.603, 23.602], [6.786, 9.732, 19.168], [9.781, 5.084, 19.953], [2.003, 4.94, 19.268], [4.801, 5.105, 22.058], [8.68, 8.609, 23.538], [8.644, 10.356, 21.582], [6.175, 9.276, 14.659], [5.921, 3.358, 21.762], [3.431, 1.609, 23.54], [8.649, 6.867, 21.573], [9.739, 0.062, 17.899], [0.676, 6.861, 21.773], [5.93, 1.482, 18.329], [8.906, 4.003, 15.091], [4.492, 3.28, 17.786], [3.432, 8.6, 23.528], [7.39, 6.858, 23.154], [6.599, 7.112, 18.963], [10.056, 5.113, 22.06], [1.107, 6.512, 14.644], [6.942, 5.897, 12.159], [7.385, 3.362, 23.154], [3.397, 6.838, 21.58], [0.432, 8.824, 18.187], [3.138, 10.362, 19.41], [10.056, 8.608, 22.071], [3.391, 10.362, 21.584], [3.392, 3.349, 21.574], [3.43, 5.096, 23.534], [10.057, 1.61, 22.066], [0.99, 1.611, 23.597], [0.987, 5.111, 23.592], [7.388, 10.36, 23.162], [7.765, 8.836, 16.33], [8.941, 8.066, 17.757], [0.669, 3.36, 21.776], [2.141, 10.356, 23.172], [6.241, 8.606, 23.586], [0.67, 10.358, 21.788], [8.586, 3.462, 19.305], [5.746, 5.195, 18.195], [6.236, 5.109, 23.584], [9.92, 1.664, 19.934], [8.677, 5.117, 23.525], [3.195, 3.42, 19.508], [8.576, 6.606, 19.347], [7.119, 0.091, 12.464], [3.408, 3.656, 14.621], [2.14, 6.852, 23.165], [8.174, 2.146, 16.115], [4.544, 8.61, 19.767], [4.8, 1.61, 22.064], [9.722, 8.648, 19.943], [6.238, 1.615, 23.587], [7.404, 1.703, 19.67], [8.111, 7.173, 15.345], [4.808, 8.604, 22.062], [0.638, 1.614, 18.142], [5.916, 10.359, 21.778], [7.065, 2.17, 14.537], [2.14, 3.356, 23.163], [5.922, 6.855, 21.764], [7.207, 4.889, 19.615], [1.77, 7.827, 15.718], [4.738, 9.842, 15.911], [4.507, 5.013, 19.951], [8.057, 5.479, 15.948], [8.554, 9.798, 14.654], [1.995, 2.563, 16.924], [4.235, 6.519, 17.928], [10.059, 1.504, 14.989], [2.611, 3.294, 13.045], [5.835, 8.59, 17.074], [10.368, 10.229, 14.523], [9.925, 3.021, 13.888], [6.314, 5.318, 16.278], [0.478, 9.1, 15.922], [7.178, 0.512, 16.89], [4.459, 0.026, 17.83], [1.587, 7.269, 17.421], [3.568, 2.686, 16.106], [4.271, 1.085, 15.539], [3.353, 8.798, 15.514], [6.998, 1.859, 12.778], [4.603, 1.562, 19.914]]}, "structure_after_r2SCAN": {"cell_angstrom": [10.5, 10.5, 29.0], "elements": "Si Si Si O Si O Si O O O O Si Si Si Si O O Si O Si Si O O Si O Si O O Si O O Si O Si O Si Si O Si Si Si O O O O O O O O Si O O O O Si O O O O O O O O O O O O O O O O O O Hf Hf O O O O O O O O O Hf O O O O O O O O Hf O O O Hf O Hf O O Hf O Hf Hf Hf O O O Hf O O Hf Hf O O Hf O O Hf Hf O O O Hf Hf O O Hf Hf O Hf O O O O Hf Hf O O Hf O O Ti Ti O Ti O O O O Ga O Ga Ga O O O O O Ti O O Ga O", "tags": "1011110001110111010111011010011010000100011100000101010010010000010101112111121121112221222121112212112211222222221122221121211112112121121212211111111111111111111111", "positions_angstrom": [[2.974, 6.855, 11.42], [4.583, 10.281, 6.323], [5.682, 5.958, 11.203], [0.538, 2.492, 10.648], [0.985, 9.012, 11.599], [8.564, 3.688, 10.232], [7.96, 3.932, 8.709], [3.571, 0.845, 5.565], [2.392, 4.998, 7.827], [0.896, 3.867, 13.315], [5.924, 6.894, 9.893], [7.501, 9.193, 13.442], [2.43, 1.911, 6.082], [1.622, 1.308, 11.064], [4.831, 3.049, 10.678], [2.893, 0.979, 10.101], [4.439, 0.126, 7.926], [0.694, 5.506, 13.148], [9.932, 1.533, 7.581], [8.399, 6.524, 11.987], [9.416, 2.412, 10.778], [4.432, 6.566, 12.07], [4.771, 2.489, 9.104], [5.902, 7.966, 18.556], [5.437, 4.524, 10.576], [3.667, 1.329, 8.728], [3.139, 6.436, 9.883], [2.744, 3.464, 5.654], [8.448, 7.494, 6.88], [0.653, 8.97, 13.164], [1.9, 1.446, 12.665], [3.612, 7.319, 6.61], [1.81, 5.934, 12.081], [7.721, 10.218, 6.142], [0.664, 5.128, 5.961], [2.115, 6.365, 8.659], [6.062, 6.389, 8.349], [8.97, 2.263, 12.362], [2.249, 4.91, 6.202], [8.604, 1.15, 8.435], [9.87, 1.815, 5.978], [3.384, 3.314, 11.388], [-0.045, 8.176, 10.703], [8.689, 6.478, 10.381], [9.361, 3.34, 5.64], [0.924, 1.578, 5.513], [7.606, 2.42, 8.25], [9.434, 7.773, 8.158], [8.337, 8.736, 5.84], [9.902, 7.182, 9.578], [4.711, 6.505, 7.488], [5.799, 2.155, 11.585], [7.852, 10.403, 7.754], [0.781, -0.05, 10.956], [9.651, 4.77, 6.384], [9.295, 4.494, 7.956], [0.633, 6.213, 9.243], [6.132, 10.405, 5.796], [3.072, 6.178, 5.554], [2.175, 1.191, 19.503], [4.128, 8.732, 6.024], [7.008, 7.414, 7.574], [8.808, 6.131, 6.05], [6.715, 4.896, 8.338], [2.352, 7.602, 7.62], [2.108, 8.01, 19.49], [8.712, 0.802, 5.398], [2.496, 8.397, 11.495], [2.51, 1.845, 7.709], [8.92, 1.062, 10.008], [8.145, 7.996, 12.575], [9.656, 5.78, 12.732], [8.801, 1.055, 23.396], [3.106, 6.154, 19.241], [8.676, -0.525, 19.436], [8.647, 4.988, 17.488], [7.134, 2.627, 17.539], [8.771, 2.806, 21.442], [9.695, 2.3, 17.531], [1.819, 9.861, 17.839], [1.116, 8.041, 23.47], [6.905, 9.183, 18.981], [9.893, 4.543, 19.799], [2.144, 4.425, 19.134], [4.925, 4.543, 21.926], [8.804, 8.047, 23.406], [8.768, 9.794, 21.45], [6.281, 8.924, 14.525], [6.045, 2.796, 21.63], [3.555, 1.048, 23.408], [8.774, 6.305, 21.441], [9.812, -0.468, 17.753], [0.801, 6.3, 21.641], [6.021, 0.973, 18.211], [8.992, 3.593, 15.038], [4.61, 2.74, 17.672], [3.556, 8.038, 23.396], [7.515, 6.296, 23.023], [6.717, 6.591, 18.819], [10.181, 4.551, 21.928], [1.108, 6.163, 14.549], [6.973, 5.791, 12.182], [7.509, 2.801, 23.022], [3.522, 6.277, 21.448], [0.552, 8.29, 18.079], [3.245, 9.832, 19.294], [10.181, 8.046, 21.939], [3.515, 9.8, 21.452], [3.516, 2.788, 21.443], [3.554, 4.534, 23.402], [10.182, 1.049, 21.935], [1.114, 1.049, 23.465], [1.112, 4.549, 23.46], [7.512, 9.798, 23.03], [7.911, 8.421, 16.269], [9.085, 7.536, 17.63], [0.793, 2.799, 21.644], [2.266, 9.794, 23.04], [6.366, 8.044, 23.454], [0.794, 9.796, 21.656], [8.66, 2.93, 19.214], [5.919, 4.672, 18.064], [6.36, 4.547, 23.452], [10.03, 1.091, 19.816], [8.802, 4.555, 23.393], [3.307, 2.884, 19.366], [8.684, 6.08, 19.227], [7.262, -0.129, 12.432], [3.476, 3.272, 14.617], [2.264, 6.291, 23.033], [8.247, 1.733, 16.021], [4.668, 8.065, 19.63], [4.924, 1.048, 21.932], [9.841, 8.106, 19.823], [6.362, 1.054, 23.455], [7.505, 1.145, 19.548], [8.148, 6.793, 15.219], [4.932, 8.042, 21.93], [0.728, 1.091, 18.05], [6.04, 9.798, 21.646], [7.079, 1.84, 14.498], [2.265, 2.795, 23.031], [6.047, 6.293, 21.632], [7.325, 4.388, 19.566], [1.88, 7.418, 15.593], [4.858, 9.382, 15.777], [4.646, 4.456, 19.809], [8.077, 5.075, 15.783], [8.656, 9.48, 14.639], [2.107, 2.063, 16.885], [4.389, 6.004, 17.805], [10.159, 1.16, 14.917], [2.688, 3.05, 13.019], [5.956, 8.082, 16.905], [10.476, 9.883, 14.519], [10.054, 2.688, 13.834], [6.353, 4.804, 16.103], [0.592, 8.681, 15.843], [7.237, 0.074, 16.759], [4.558, -0.514, 17.712], [1.72, 6.793, 17.266], [3.657, 2.211, 16.025], [4.345, 0.62, 15.435], [3.475, 8.342, 15.36], [7.046, 1.628, 12.724], [4.709, 1.008, 19.797]]}, "run_times": ["melt and quench of 2 cells with the learned potential PET-MAD, 64 runs (166 atoms): 3,446 to 5,649 s each on 4 vCPUs (AMD EPYC).", "r²SCAN relaxation, 128 runs (166 atoms): 92 to 744 s each on 16 vCPUs (AMD EPYC, Intel Xeon).", "HSE06 single point, 4 runs (166 atoms): 446 to 1,304 s each on 16 vCPUs (AMD EPYC, Intel Xeon)."]}